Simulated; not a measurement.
{"conductor": "Rh (fcc)", "space_group": "Fm-3m (225)", "shape": "a free-standing (110) film", "atoms_in_the_bare_cut's_repeat": "Rh7", "nominal_thickness_nm_at_r²SCAN's_lattice": 0.94, "series": ["The (110) films of Rh (fcc)"], "about": "The ballistic conductance counts the channels that are open along the current, with the atoms at rest. It's the most that this perfect periodic structure could pass, with ideal contacts, and isn't a resistivity: a real line conducts far less once it's longer than a mean free path, and roughness can scatter its surface's states most.", "method": "Plane-wave PAW DFT in VASP, in r²SCAN, PBEsol, RPBE and PBEsol+SOC, at 450 eV, with the datasets Rh_pv, about 15 Å of vacuum and no dipole correction. The structure is r²SCAN's, and in PBEsol and RPBE it's scaled evenly to that method's own bulk volume, without being relaxed again. PBEsol+SOC adds spin–orbit coupling to PBEsol's converged potential, without further self-consistency. The self-consistent run, which gives the work function, has a Gaussian smearing of 0.06 eV, and k-points that span 60 Å or more. In its fixed potential we took the bands and their slopes at 204 k-points in r²SCAN. Our own script then continued each level linearly across its cell of that mesh, found the chemical potential at 300 K, and averaged the number of open channels over the electrons' energies. The bulk's values are calculated likewise, along the same direction. The nominal thickness is that of a layer that holds the conductor's atoms at the bulk's mean volume for an atom. The excess energy is at 0 K, over as much of the bulk crystal as its atoms make. 1 fΩ m² is 10⁻¹⁵ Ω m², and one quantum is 77.5 µS.", "structure_found_by": "It's a flat cut through the crystal. It keeps r²SCAN's bulk lattice along its plane, in the shortest repeat. PBEsol relaxed all its atoms, both as cut and from a shaken start with no symmetry. The shaken one ended no lower, to within 4 meV, so r²SCAN then relaxed the other. Longer repeats and other packings weren't searched, so it needn't be the lowest form, and a real film might reconstruct or break up. r²SCAN's relaxation has 0.1 eV of smearing, and k-points that span 40 Å or more. With those it also tried a start with parallel moments and one with mixed signs. The cell is 0.014 eV lower with moments, so it was relaxed again with them. r²SCAN's final run at that structure had a largest moment of 0.79 μB and a conductance along [1-10] of 1.72 per fΩ m². It started from the relaxation's moments on the atoms, which needn't restart the relaxation's state. Another start ended 9 meV lower, with a largest moment of 0.88 μB and a conductance along [1-10] of 1.83 per fΩ m². We then relaxed it once more, from that other start, with the final run's settings, and with each stage taking the last one's density. It then lay 13 meV below the first of those two states. The results are all at this last structure, where the other methods start from its moments, and take a start from larger ones only if it ends over 3 meV lower. Another magnetic order may be lower still.", "tests": "Our sums gave free electrons' exact conductance within 1% in one, two and three dimensions, but they can miscount at a node or a small gap, usually upwards, unless the mesh there is very fine. Several metals' bulk conductances are within about 1% of those that a second code, our DFT code, gave by another method, and CoSi's and CuAl2's within 3%. A finer mesh moved most tested bulks' by at most about 1%. In seven films, of Cu, Ru, Mo, NiAl, MoP, CoSi and NbAs, a cutoff of 600 eV, 5 Å more vacuum, denser k-points or a finer mesh for the bands moved r²SCAN's conductance by at most 1.1%, its excess energy by 0.4% and its work function by 0.03 eV (0.7%). ", "lab_check": "The conductance hasn't been checked against measurements. The work functions missed our check, on 24 clean faces of ten elements, in films of 1.5 nm or more, against Derry, Kern and Worth's recommended values (as arXiv:1902.07811 quotes them). On average r²SCAN's were 0.28 eV (5.9%) off, PBEsol's 0.20 eV (4.2%) and RPBE's 0.41 eV (8.7%), mostly too low, where our mark was 5%. Their changes between faces were 38 to 43% off, against a mark of 35%, though about 89% had the right sign.", "doubts": ["Some of these results are doubtful; see the notes after them."], "results": {"r²SCAN": {"ballistic_conductance_along": {"[1-10]": {"in_quanta_of_2e2_over_h_per_nm_of_width": 21.3, "per_area_of_the_cross_section_per_fOhm_m2": 1.76, "the_bulk's_per_fOhm_m2": 2.31, "over_the_bulk's": 0.759, "quanta_with_the_chemical_potential_shifted_by_eV": {"-0.2": 20.0, "-0.1": 20.8, "+0.1": 21.5, "+0.2": 20.7}, "percent_in_the_up_spin": 57, "conductivity_over_the_bulk's_if_all_states_had_one_lifetime": 0.619}, "[001]": {"in_quanta_of_2e2_over_h_per_nm_of_width": 18.5, "per_area_of_the_cross_section_per_fOhm_m2": 1.52, "the_bulk's_per_fOhm_m2": 2.38, "over_the_bulk's": 0.639, "quanta_with_the_chemical_potential_shifted_by_eV": {"-0.2": 17.8, "-0.1": 18.4, "+0.1": 19.6, "+0.2": 19.4}, "percent_in_the_up_spin": 58, "conductivity_over_the_bulk's_if_all_states_had_one_lifetime": 0.446}}, "density_of_states_at_the_chemical_potential_per_eV_and_atom_of_the_conductor": 1.43, "the_bulk's_density_of_states": 1.23, "work_function_eV": 4.67, "excess_energy_eV_per_atom": 0.479, "excess_energy_per_nominal_surface_J_m2": 2.62, "moments_in_the_atoms'_spheres_muB": {"least": 0.11, "most": 0.92, "sum": 3.52}}, "PBEsol": {"lengths_scaled_by": 0.9935, "ballistic_conductance_along": {"[1-10]": {"in_quanta_of_2e2_over_h_per_nm_of_width": 22.4, "per_area_of_the_cross_section_per_fOhm_m2": 1.85, "the_bulk's_per_fOhm_m2": 2.33, "over_the_bulk's": 0.797, "quanta_with_the_chemical_potential_shifted_by_eV": {"-0.2": 21.3, "-0.1": 22.9, "+0.1": 21.9, "+0.2": 21.0}, "conductivity_over_the_bulk's_if_all_states_had_one_lifetime": 0.581}, "[001]": {"in_quanta_of_2e2_over_h_per_nm_of_width": 19.1, "per_area_of_the_cross_section_per_fOhm_m2": 1.58, "the_bulk's_per_fOhm_m2": 2.39, "over_the_bulk's": 0.661, "quanta_with_the_chemical_potential_shifted_by_eV": {"-0.2": 18.9, "-0.1": 20.1, "+0.1": 18.8, "+0.2": 18.8}, "conductivity_over_the_bulk's_if_all_states_had_one_lifetime": 0.396}}, "density_of_states_at_the_chemical_potential_per_eV_and_atom_of_the_conductor": 1.62, "the_bulk's_density_of_states": 1.24, "work_function_eV": 4.86, "excess_energy_eV_per_atom": 0.518, "excess_energy_per_nominal_surface_J_m2": 2.88, "moments_in_the_atoms'_spheres_muB": "none"}, "RPBE": {"lengths_scaled_by": 1.0128, "ballistic_conductance_along": {"[1-10]": {"in_quanta_of_2e2_over_h_per_nm_of_width": 22.1, "per_area_of_the_cross_section_per_fOhm_m2": 1.79, "the_bulk's_per_fOhm_m2": 2.26, "over_the_bulk's": 0.793, "quanta_with_the_chemical_potential_shifted_by_eV": {"-0.2": 21.0, "-0.1": 22.7, "+0.1": 21.4, "+0.2": 20.7}, "conductivity_over_the_bulk's_if_all_states_had_one_lifetime": 0.578}, "[001]": {"in_quanta_of_2e2_over_h_per_nm_of_width": 18.9, "per_area_of_the_cross_section_per_fOhm_m2": 1.54, "the_bulk's_per_fOhm_m2": 2.33, "over_the_bulk's": 0.66, "quanta_with_the_chemical_potential_shifted_by_eV": {"-0.2": 18.0, "-0.1": 19.6, "+0.1": 18.4, "+0.2": 18.9}, "conductivity_over_the_bulk's_if_all_states_had_one_lifetime": 0.395}}, "density_of_states_at_the_chemical_potential_per_eV_and_atom_of_the_conductor": 1.82, "the_bulk's_density_of_states": 1.38, "work_function_eV": 4.58, "excess_energy_eV_per_atom": 0.402, "excess_energy_per_nominal_surface_J_m2": 2.15, "moments_in_the_atoms'_spheres_muB": "none"}, "PBEsol+SOC": {"lengths_scaled_by": 0.9935, "ballistic_conductance_along": {"[1-10]": {"in_quanta_of_2e2_over_h_per_nm_of_width": 20.5, "per_area_of_the_cross_section_per_fOhm_m2": 1.7, "the_bulk's_per_fOhm_m2": 2.28, "over_the_bulk's": 0.744, "quanta_with_the_chemical_potential_shifted_by_eV": {"-0.2": 19.9, "-0.1": 20.9, "+0.1": 20.3, "+0.2": 19.8}, "conductivity_over_the_bulk's_if_all_states_had_one_lifetime": 0.52}, "[001]": {"in_quanta_of_2e2_over_h_per_nm_of_width": 17.6, "per_area_of_the_cross_section_per_fOhm_m2": 1.46, "the_bulk's_per_fOhm_m2": 2.35, "over_the_bulk's": 0.621, "quanta_with_the_chemical_potential_shifted_by_eV": {"-0.2": 16.2, "-0.1": 17.7, "+0.1": 17.1, "+0.2": 16.4}, "conductivity_over_the_bulk's_if_all_states_had_one_lifetime": 0.34}}, "density_of_states_at_the_chemical_potential_per_eV_and_atom_of_the_conductor": 1.65, "the_bulk's_density_of_states": 1.24}}, "agreement_on_the_conductance_per_area": {"[1-10]": {"range_across_methods_as_percent_of_their_mean": 9, "it_is": "below the bulk's in every method"}, "[001]": {"range_across_methods_as_percent_of_their_mean": 8, "it_is": "below the bulk's in every method"}}, "inside_the_film": {"about": "In r²SCAN. The shares of the conductance along [1-10] weigh each state by its projections on the atoms' spheres, which favour d orbitals.", "layers": 7, "spacings_of_the_top_layers_in_the_bulk_and_here_A": [[1.345, 1.194], [1.345, 1.43], [1.345, 1.313]], "percent_of_the_conductance_by_layer_from_the_top": [["Rh", 14.3], ["Rh", 14.2], ["Rh", 13.5], ["Rh", 16.0], ["Rh", 13.5], ["Rh", 14.2], ["Rh", 14.3]]}, "structure_in_r²SCAN": {"repeat_A": [[2.6902, 0.0, 0.0], [0.0, 3.8045, 0.0]], "currents'_directions": {"[1-10]": [1.0, 0.0, 0.0], "[001]": [0.0, 1.0, 0.0]}, "atoms_A": [["Rh", 0.0, 0.0, 7.613], ["Rh", 1.345, 1.902, 8.807], ["Rh", 0.0, 0.0, 10.236], ["Rh", 1.345, 1.902, 11.55], ["Rh", 0.0, 0.0, 12.863], ["Rh", 1.345, 1.902, 14.293], ["Rh", 0.0, 0.0, 15.487]], "their_moments_muB": [0.92, 0.58, 0.11, 0.3, 0.11, 0.58, 0.92]}, "notes_on_the_results": {"doubts": ["It has moments in r²SCAN, unlike the bulk in these runs. r²SCAN tends to overestimate a metal's moments, so they may be too large or spurious.", "The methods differ by over half on the largest moment, which is part of their spread.", "In r²SCAN two starts ended in different states of the spins, and this is the lowest that we found."]}, "run_times": ["r²SCAN relaxation of a bulk crystal, in VASP, 2 runs (1 atoms): 15 to 30 s each on 16 vCPUs (AMD EPYC).", "r²SCAN bands of a bulk crystal, in VASP (1 atoms): 231 s on 16 vCPUs (Intel Xeon).", "PBEsol relaxation of a bulk crystal, in VASP, 2 runs (1 atoms): 5 to 12 s each on 16 vCPUs (AMD EPYC).", "PBEsol bands of a bulk crystal, in VASP (1 atoms): 99 s on 16 vCPUs (AMD EPYC).", "RPBE relaxation of a bulk crystal, in VASP, 2 runs (1 atoms): 14 to 16 s each on 16 vCPUs (AMD EPYC).", "RPBE bands of a bulk crystal, in VASP (1 atoms): 103 s on 16 vCPUs (AMD EPYC).", "PBEsol bands with spin–orbit coupling of a bulk crystal, in VASP (1 atoms): 323 s on 16 vCPUs (AMD EPYC).", "PBEsol relaxation of a film, in VASP, 2 runs (7 atoms): 102 to 271 s each on 16 vCPUs (AMD EPYC).", "r²SCAN relaxation of a film, in VASP, 2 runs (7 atoms): 319 to 829 s each on 16 vCPUs (AMD EPYC, Intel Xeon).", "r²SCAN single point of a film, in VASP, 3 runs (7 atoms): 706 to 1,724 s each on 16 vCPUs (AMD EPYC).", "r²SCAN bands of a film, in VASP, 2 runs (7 atoms): 2,935 to 2,953 s each on 16 vCPUs (AMD EPYC, Intel Xeon).", "r²SCAN single point of a bulk crystal, in VASP (1 atoms): 80 s on 16 vCPUs (AMD EPYC).", "PBEsol bands of a film, in VASP, 2 runs (7 atoms): 703 to 869 s each on 16 vCPUs (AMD EPYC, Intel Xeon).", "PBEsol single point of a film, in VASP, 2 runs (7 atoms): 302 to 368 s each on 16 vCPUs (Intel Xeon).", "PBEsol single point of a bulk crystal, in VASP (1 atoms): 42 s on 16 vCPUs (Intel Xeon).", "RPBE bands of a film, in VASP, 2 runs (7 atoms): 768 to 1,119 s each on 16 vCPUs (AMD EPYC, Intel Xeon).", "RPBE single point of a film, in VASP, 2 runs (7 atoms): 406 to 665 s each on 16 vCPUs (Intel Xeon).", "RPBE single point of a bulk crystal, in VASP (1 atoms): 30 s on 16 vCPUs (AMD EPYC).", "PBEsol bands with spin–orbit coupling of a film, in VASP, 2 runs (7 atoms): 1,249 to 1,283 s each on 16 vCPUs (Intel Xeon).", "r²SCAN relaxation and then bands of a film, in VASP (7 atoms): 4,672 s on 16 vCPUs (Intel Xeon)."]}